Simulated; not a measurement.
{"formula": "Cd5TeS4", "space_group": "I-4m2", "property": "point defect", "of": {"defect": "F on S's site", "site": ["S", "4f", 0, 0.5, 0.0472]}, "method": {"name": "r²SCAN+rVV10 supercell at one k-point, searched from several starting structures in PBEsol, corrected for its size, and set against HSE06's band edges", "program": "VASP 6.6.1, with our DFT code for the band edges and the permittivity, and pydefect 0.10.1 for the correction"}, "notes": ["Charges from +1 to −1 were calculated, in a supercell of 50 atoms whose images lie 9.5 Å apart. There, at one mean-value k-point, away from Γ, VASP relaxed 13 defect structures with PBEsol, and then, with r²SCAN+rVV10, the best at each charge that the defect held. A relaxation stops, often at its first step in the second functional, once it is predicted to gain under 4 meV more in the first or 8 meV in the second, and that gain is counted. One that runs out of steps may have up to 50 meV left. The size correction (after Kumagai and Oba) uses a static permittivity of 9.4 to 9.6 by axis. Of two sites it is on the one that is lowest at a charge of +1, by 0.03 eV in PBEsol. Its other charges were started only there, and on another site its levels may differ.", "F₂ is taken as no richer than at 1000 K and 1 bar, and all else is at 0 K.", "The remaining notes are on the crystal's structure and ground state.", "Without spin–orbit coupling, a narrow gap in r²SCAN+rVV10 of a compound of Sb, Te, Hg or Tl can be too wide as well as too narrow.", "With spin–orbit coupling a gap in r²SCAN+rVV10 is usually too narrow, so it needn't be nearer the real one than the gap without."], "caution": "Some of these results are doubtful; see the notes after them.", "structure": {"cell": {"a": 4.256, "c": 29.538}, "sites": [["Cd", "2a", 0, 0, 0], ["Cd", "4e", 0, 0, 0.1896], ["Cd", "4e", 0, 0, 0.4056], ["Te", "2c", 0, 0.5, 0.25], ["S", "4f", 0, 0.5, 0.0472], ["S", "4f", 0, 0.5, 0.6418]], "relaxed_in": "r²SCAN+rVV10", "starting_structure": "a calculated one from the Materials Project"}, "values": {"host_band_gap_eV": 1.38, "stable_charges": [1, -1], "further_charges_may_be_stable": true, "transition_levels": [{"charges": "+1/-1", "above_valence_band_eV": 1.32, "below_conduction_band_eV": 0.06}], "formation_energy_with_fermi_level_at_valence_band_top_eV": {"+1": 0.17, "-1": 2.81}, "formation_energy_with_fermi_level_in_mid_gap_eV": 0.86, "growth_for_these_energies": {"favours_the_defect": "most", "chemical_potentials_from_elements_at_0_K_eV": {"F": -3.79, "S": -1.57}, "in_equilibrium_with": ["the phases into which the crystal would decompose, in its place", "elemental Cd", "solid CdS from the Materials Project", "solid CdF₂ from the Materials Project"]}}, "ground_state": {"method": "r²SCAN+rVV10", "program": "our DFT code", "energy_above_hull_meV_per_atom": 23, "magnetic_order": "none"}, "notes_on_the_results": {"notes": ["Aligned by the mean electrostatic potential, HSE06's valence-band top lies 0.24 eV below r²SCAN+rVV10's, and its conduction-band bottom 0.24 eV above r²SCAN+rVV10's, whose gap is 0.90 eV with the supercell's settings. These values leave out spin–orbit coupling, which narrows the ground state's gap by 0.15 eV. Unless it is said below, a deep level stays put while those edges move, so its depth changes by that edge's shift.", "The level (+1/−1) takes more than one electron at once, but there the charge 0 lies 0.04 eV higher by a hydrogen-like estimate, so near that a negative U isn't shown.", "At a charge of +1, it has 3 Cd at 2.37 to 2.40 Å, where S had 4 Cd at 2.54 Å (of which 1 Cd is now 3.59 Å away), and lies 0.5 Å off the site. At a charge of −1, it has 3 Cd at 2.21 to 2.63 Å, where S had 4 Cd at 2.54 Å (of which 1 Cd is now 3.12 Å away), and lies 1.2 Å off the site, and 2 Cd atoms have moved 0.6 to 0.7 Å towards the defect's site.", "These energies put the crystal 23 meV per atom above its competing phases of other formulas, which is within the functional's error, so it is taken as level with them, which narrows the chemical potentials' range or fixes them.", "The level (+1/−1) lies so near the conduction-band bottom that the charge −1 may not be stable. Only the nearest neighbours are listed, so longer bonds may be left out.", "The remaining notes are on the crystal's structure and ground state.", "Learned potentials relaxed some other structures of this formula and put them higher, and DFT didn't calculate them, so one may still be lower."], "on_the_method": {"known_error": "Twenty donors' levels were 0.15 eV from measured ones on average, but the seven deeper than 0.1 eV were 0.4 off and the worst 1.4; formation energies were 0.5 eV off for Schottky and Frenkel pairs, nearly all in halides, and a like calculation of neutral oxygen vacancies was 0.8 eV off."}}, "run_times": {"this_property": ["Our DFT code, r²SCAN single point, 2 runs (10 atoms): 16 s (49 k-points) and 19 s (144 k-points) on 4 vCPUs.", "Our DFT code, r²SCAN single point with band energies, 2 runs (10 atoms, 100 k-points): 25 s (bands at 16 k-points) and 37 s (bands at 75 k-points) on 4 vCPUs (AMD EPYC).", "Our DFT code, HSE06 single point with band energies (10 atoms, 81 k-points, bands at 1 k-point): 1.8 min on 16 vCPUs (Intel Xeon).", "Our DFT code, r²SCAN single point with band energies (10 atoms, 81 k-points, bands at 4 k-points): 7 s on 4 vCPUs (AMD EPYC 9R45).", "Our DFT code, r²SCAN DFPT Γ-point phonons, permittivity and Born charges with their ground state (10 atoms, 100 k-points, 675-point k-mesh for the density and further k-points of its own for the field's response): 9 s on one H100 GPU.", "pydefect, finite-size charge corrections, 11 runs: 2 to 3 s each on 4 vCPUs (AMD EPYC), summing to 30 s.", "Its runs, timed or not, include those on the perfect crystal, and any on an element, but not those behind its hull of competing phases."]}}